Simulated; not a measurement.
{"formula": "La2Au3In", "space_group": "Fmmm", "property": "relaxed structure and formation energy", "method": {"name": "r²SCAN", "program": "our DFT code", "known_error": "On alloys and other crystals with few anions or none in our tests, it missed measured formation enthalpies by 0.05 eV per atom and volumes by 1.5% on average. Its competing phases and elements may have used any of our builds. Put on one zero, their energies agreed within 0.13 meV per atom in nine of ten, but about one magnetic run in fifty ended in another state."}, "notes": ["A learned potential took the relaxation's first steps, and DFT finished it. No distortion of lower symmetry was looked for, except any that an order of spins or orbitals brings, so the crystal may be unstable against one.", "The values with spin–orbit coupling rest on a further run, with no atom moved. All the others leave it out. In our tests on six compounds, our DFT code and VASP differed by 0.01 eV per atom on average in the coupling's effect on the formation energy.", "The hull is built from a list of measured and predicted phases of these elements, in the same method. Most of those were relaxed by a learned potential and then loosely by DFT, which in a few left the potential's cell as it was.", "In our tests the cohesive energies of 22 transition metals missed by 0.4 eV per atom on average, and a compound carries its elements' errors in proportion.", "The states at the Fermi level are averaged over about 0.1 eV.", "A label such as La1 counts that element's sites, in the structure's order.", "The formation energy is relative to double hcp La, fcc Au and tetragonal In.", "Our list of phases has no other structure of this formula, so none was compared."], "values": {"formation_energy_eV_per_atom": -0.834, "energy_above_hull_meV_per_atom": 41, "cohesive_energy_eV_per_atom": 4.26, "band_gap_eV": 0.0, "states_at_fermi_level_per_eV_per_atom": 0.67, "unenhanced_sommerfeld_coefficient_mJ_per_K2_per_mol_of_atoms": 1.58, "density_g_per_cm3": 10.95, "volume_Å3_per_atom": 24.86, "magnetic_order": "none", "formation_energy_with_spin_orbit_eV_per_atom": -0.853, "band_gap_with_spin_orbit_eV": 0.0, "states_at_fermi_level_with_spin_orbit_per_eV_per_atom": 0.67, "dimensions_of_bonding": 3, "is_polar": false, "nearest_neighbours_Å": {"Au–In": 2.75, "La–Au": 3.32}, "neighbours": {"La1": "8 Au (4 at 3.33 and 4 at 3.34 Å), 4 In at 3.35 Å and 2 La at 3.70 Å", "La2": "10 Au (6 at 3.32 and 4 at 3.38 Å), 2 In at 3.38 Å and 2 La at 3.52 and 3.88 Å", "Au1": "1 In at 2.77 Å, 2 Au at 2.82 Å and 6 La (2 at 3.32 and 4 at 3.33 Å)", "Au2": "1 In at 2.75 Å, 2 Au at 2.80 and 2.82 Å and 6 La (2 at 3.32, 2 at 3.34 and 2 at 3.38 Å)", "In": "3 Au (2 at 2.75 and 1 at 2.77 Å) and 6 La (4 at 3.35 and 2 at 3.38 Å)"}, "lowest_mixture_of_other_formulas": [{"formula": "LaAuIn", "space_group": "P-62m", "share_of_atoms": 0.5, "formation_energy_eV_per_atom": -0.866, "structure_is_from": "the Materials Project"}, {"formula": "LaAu2", "space_group": "P6/mmm", "share_of_atoms": 0.5, "formation_energy_eV_per_atom": -0.885, "structure_is_by_analogy": true}], "energy_above_that_mixture_meV_per_atom": 41}, "structure": {"cell": {"a": 7.405, "b": 9.637, "c": 16.72}, "sites": [["La", "8f", 0.25, 0.25, 0.25], ["La", "8g", 0.2379, 0, 0], ["Au", "8i", 0, 0, 0.1685], ["Au", "16m", 0, 0.2471, 0.4164], ["In", "8i", 0, 0, 0.3342]], "relaxed_in": "r²SCAN", "before_relaxation": {"source": "a calculated one from the Alexandria database", "space_group": "Fmmm", "cell": {"a": 7.349, "b": 9.709, "c": 16.883}, "sites": [["La", "8f", 0.25, 0.25, 0.25], ["La", "8g", 0.2392, 0, 0], ["Au", "8i", 0, 0, 0.1685], ["Au", "16m", 0, 0.2474, 0.4165], ["In", "8i", 0, 0, 0.3341]]}}, "notes_on_the_results": {"notes": ["No lower state came from starting with parallel or opposed spins."]}, "run_times": {"relaxation_and_ground_state": ["The learned potential PET-MAD, first guess at the structure, which DFT may not use (12 atoms): 13 s on 4 vCPUs (AMD EPYC).", "Our DFT code, r²SCAN single point, 4 runs (12 atoms): from 18 s (128 k-points, light settings) to 24 s (32 k-points, spin-polarised) on 4 vCPUs (Intel Xeon), summing to 79 s.", "Our DFT code, r²SCAN single point, 9 runs: from 14 s (12 atoms, 135 k-points, spin-polarised, light settings) to 47 s (24 atoms, 72 k-points, spin-polarised, light settings) on 16 vCPUs (Intel Xeon), summing to 4.2 min.", "Our DFT code, r²SCAN relaxation (12 atoms, 147 k-points, 5 steps): 15 s on 16 vCPUs (Intel Xeon).", "Our DFT code, r²SCAN single point with band energies (12 atoms, 189 k-points, bands at 137 k-points): 24 s on 16 vCPUs (Intel Xeon).", "Our DFT code, r²SCAN single point with density of states (12 atoms, 63 k-points, 504-point k-mesh for the density of states): 16 s on 16 vCPUs (Intel Xeon).", "Our DFT code, r²SCAN+SOC single point with density of states (12 atoms, 63 k-points, 504-point k-mesh for the density of states): 48 s on 16 vCPUs (Intel Xeon).", "Together these used 1.7 vCPU-hours."]}}